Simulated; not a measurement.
{"formula": "Ta2O5", "space_group": "Cmcm", "property": "infrared spectrum", "method": {"name": "r²SCAN, from the harmonic vibrations at Γ and the Born charges", "program": "dft", "known_error": "In our tests of r²SCAN on 200 measured infrared and Raman lines of 41 crystals, half of the frequencies were within 1.6% and nine in ten within 7%, soft ones worst, but no intensity was compared with a measurement."}, "notes": ["By symmetry, the optical modes are 7Ag + 4B1g + 3B2g + 7B3g, seen in Raman spectra alone; 6B1u + 6B2u + 3B3u, seen in infrared spectra alone; and 3Au, seen in neither.", "Only a few kinds of bond are examined in naming a mode's motion, so it may also stretch others.", "The lines are at their harmonic, transverse frequencies. Stability away from Γ wasn't calculated. Intensities are areas, averaged over directions and for a mole of the formula as it's written. A relative one has the largest as 100, and is null where symmetry forbids the line. Brackets give the direction of the field that is absorbed. Only the main shares of the kinetic energy are given.", "The values leave out spin–orbit coupling.", "The remaining notes are on the crystal's structure and ground state.", "In a wide-gap oxide of Ti, V, Nb, Ta, Mo or W, the gap in r²SCAN is typically 0 to 15% below the measured edge of absorption, by our tests."], "caution": "The crystal's structure or ground state is in some doubt; see the notes after the results.", "structure": {"cell": {"a": 3.805, "b": 10.021, "c": 10.308}, "sites": [["Ta", "8f", 0, 0.1319, 0.0731], ["O", "4c", 0, 0.1904, 0.25], ["O", "8f", 0, 0.0465, 0.6108], ["O", "8f", 0, 0.3206, 0.5438]], "relaxed_in": "r²SCAN", "starting_structure": "a calculated one from the Alexandria database"}, "values": {"infrared_active_lines": 15, "strongest_line_cm-1": 533, "its_intensity_km_per_mol": 2757, "total_intensity_km_per_mol": 9238, "highest_polar_longitudinal_frequency_cm-1": 931, "lines": [{"frequency_cm-1": 40, "symmetry": "B1u (∥ c)", "relative_intensity": 0, "raman_active": false, "kinetic_energy": "Ta 86%"}, {"frequency_cm-1": 43, "symmetry": "Au", "relative_intensity": null, "raman_active": false, "kinetic_energy": "Ta 87%"}, {"frequency_cm-1": 91, "symmetry": "B1g", "relative_intensity": null, "raman_active": true, "kinetic_energy": "Ta 53%, O 47%"}, {"frequency_cm-1": 98, "symmetry": "B2g", "relative_intensity": null, "raman_active": true, "kinetic_energy": "Ta 77%, O 23%"}, {"frequency_cm-1": 123, "symmetry": "B3g", "relative_intensity": null, "raman_active": true, "kinetic_energy": "Ta 93%"}, {"frequency_cm-1": 134, "symmetry": "B2u (∥ b)", "relative_intensity": 0, "raman_active": false, "kinetic_energy": "Ta 73%, O 27%"}, {"frequency_cm-1": 135, "symmetry": "B1g", "relative_intensity": null, "raman_active": true, "kinetic_energy": "O 57%, Ta 43%"}, {"frequency_cm-1": 166, "symmetry": "B2g", "relative_intensity": null, "raman_active": true, "kinetic_energy": "O 79%, Ta 21%"}, {"frequency_cm-1": 175, "symmetry": "Ag", "relative_intensity": null, "raman_active": true, "kinetic_energy": "Ta 79%, O 21%"}, {"frequency_cm-1": 196, "symmetry": "B3g", "relative_intensity": null, "raman_active": true, "kinetic_energy": "Ta 85%"}, {"frequency_cm-1": 197, "symmetry": "Ag", "relative_intensity": null, "raman_active": true, "kinetic_energy": "Ta 90%"}, {"frequency_cm-1": 235, "symmetry": "B3u (∥ a)", "relative_intensity": 20, "raman_active": false, "kinetic_energy": "O 91%"}, {"frequency_cm-1": 259, "symmetry": "B1u (∥ c)", "relative_intensity": 31, "raman_active": false, "kinetic_energy": "O 86%"}, {"frequency_cm-1": 262, "symmetry": "B1g", "relative_intensity": null, "raman_active": true, "kinetic_energy": "O 98%"}, {"frequency_cm-1": 270, "symmetry": "Ag", "relative_intensity": null, "raman_active": true, "kinetic_energy": "O 98%"}, {"frequency_cm-1": 275, "symmetry": "B3g", "relative_intensity": null, "raman_active": true, "kinetic_energy": "O 91%"}, {"frequency_cm-1": 281, "symmetry": "Au", "relative_intensity": null, "raman_active": false, "kinetic_energy": "O 92%"}, {"frequency_cm-1": 286, "symmetry": "B3u (∥ a)", "relative_intensity": 7, "raman_active": false, "kinetic_energy": "O 95%"}, {"frequency_cm-1": 308, "symmetry": "B2u (∥ b)", "relative_intensity": 25, "raman_active": false, "kinetic_energy": "O 94%"}, {"frequency_cm-1": 331, "symmetry": "B2u (∥ b)", "relative_intensity": 27, "raman_active": false, "kinetic_energy": "O 93%"}, {"frequency_cm-1": 354, "symmetry": "B1u (∥ c)", "relative_intensity": 4, "raman_active": false, "kinetic_energy": "O 97%"}, {"frequency_cm-1": 415, "symmetry": "Ag", "relative_intensity": null, "raman_active": true, "kinetic_energy": "O 81%, Ta 19%"}, {"frequency_cm-1": 440, "symmetry": "B2u (∥ b)", "relative_intensity": 0, "raman_active": false, "kinetic_energy": "O 87%"}, {"frequency_cm-1": 440, "symmetry": "B1u (∥ c)", "relative_intensity": 55, "raman_active": false, "kinetic_energy": "O 91%", "motion": "stretches Ta–O"}, {"frequency_cm-1": 484, "symmetry": "B3g", "relative_intensity": null, "raman_active": true, "kinetic_energy": "O 98%"}, {"frequency_cm-1": 489, "symmetry": "Ag", "relative_intensity": null, "raman_active": true, "kinetic_energy": "O 98%"}, {"frequency_cm-1": 528, "symmetry": "Au", "relative_intensity": null, "raman_active": false, "kinetic_energy": "O 96%", "motion": "stretches Ta–O"}, {"frequency_cm-1": 533, "symmetry": "B3u (∥ a)", "relative_intensity": 100, "raman_active": false, "kinetic_energy": "O 96%", "motion": "stretches Ta–O"}, {"frequency_cm-1": 538, "symmetry": "B3g", "relative_intensity": null, "raman_active": true, "kinetic_energy": "O 98%", "motion": "stretches Ta–O"}, {"frequency_cm-1": 552, "symmetry": "Ag", "relative_intensity": null, "raman_active": true, "kinetic_energy": "O 98%", "motion": "stretches Ta–O"}, {"frequency_cm-1": 592, "symmetry": "B2u (∥ b)", "relative_intensity": 0, "raman_active": false, "kinetic_energy": "O 86%", "motion": "stretches Ta–O"}, {"frequency_cm-1": 663, "symmetry": "B1u (∥ c)", "relative_intensity": 22, "raman_active": false, "kinetic_energy": "O 96%", "motion": "stretches Ta–O"}, {"frequency_cm-1": 685, "symmetry": "B2g", "relative_intensity": null, "raman_active": true, "kinetic_energy": "O 99%", "motion": "stretches Ta–O"}, {"frequency_cm-1": 687, "symmetry": "B1g", "relative_intensity": null, "raman_active": true, "kinetic_energy": "O 99%", "motion": "stretches Ta–O"}, {"frequency_cm-1": 764, "symmetry": "B3g", "relative_intensity": null, "raman_active": true, "kinetic_energy": "O 94%", "motion": "stretches Ta–O"}, {"frequency_cm-1": 779, "symmetry": "Ag", "relative_intensity": null, "raman_active": true, "kinetic_energy": "O 95%", "motion": "stretches Ta–O"}, {"frequency_cm-1": 796, "symmetry": "B2u (∥ b)", "relative_intensity": 28, "raman_active": false, "kinetic_energy": "O 96%", "motion": "stretches Ta–O"}, {"frequency_cm-1": 857, "symmetry": "B1u (∥ c)", "relative_intensity": 16, "raman_active": false, "kinetic_energy": "O 98%", "motion": "stretches Ta–O"}, {"frequency_cm-1": 904, "symmetry": "B3g", "relative_intensity": null, "raman_active": true, "kinetic_energy": "O 97%", "motion": "stretches Ta–O"}]}, "ground_state": {"method": "r²SCAN", "program": "dft", "energy_above_hull_meV_per_atom": 79, "magnetic_order": "none"}, "notes_on_the_results": {"notes": ["The Born charges, as means over directions and each element's atoms, are 6.08 for Ta and −2.43 for O. A line's dipole needn't follow from the mean Born charges, since their principal values run from −6.14 to −0.90 for O.", "The remaining notes are on the crystal's structure and ground state.", "The crystal lies 79 meV per atom above another structure of this formula, one built by analogy with a form of Nb₂O₅, in space group C2/c.", "Another structure of this formula, one from the Materials Project in space group C2/m, lies 65 meV per atom below the crystal."]}, "run_times": {"this_property": ["r²SCAN DFPT Γ-point phonons, permittivity and Born charges with their ground state (14 atoms, 48 k-points, further k-points of its own for the field's response): 31 s on 16 vCPUs (AMD EPYC)."]}}